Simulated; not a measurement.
{"formula": "BaSrFe4O8", "space_group": "P-31m", "property": "lattice thermal conductivity", "of": {"temperature_K": 600}, "method": {"name": "the phonons' Boltzmann equation with three-phonon, four-phonon and isotope scattering but none by spins, and wave-like tunnelling between branches, on forces from r²SCAN+U", "program": "The DFT code, phono3py 4.13 and FourPhonon 1.3, with our own scripts for the force constants", "known_error": "In our tests near 300 K, some in PBEsol, crystals that were too anharmonic for this method or had imaginary modes came out at 0.3 to 4 times the measured value."}, "notes": ["The forces are those of the antiferromagnetic state that was calculated, at 0 K. Heat that the spins carry is left out, and so is their scattering of phonons. That scattering would lower the lattice's part, above all where the spins are disordered. In our test at 300 K, MnF₂, MnO and MnTe, and NiO and Fe₂O₃ with a U, came out at 0.7 to 1.4 times their measured conductivities, but Cr₂O₃ at 3.4 times.", "An element's sites are numbered in the order in which the structure lists them.", "Wavevectors q are in the reciprocal axes of the conventional cell.", "The remaining notes are on the crystal's structure and ground state.", "In our tests on oxides, the gap in r²SCAN with a U missed measured ones by 0.5 eV on average, and was about as often too wide as too narrow.", "r²SCAN+U can choose the wrong magnetic order, or give one to a crystal that really has none."], "caution": "Some of these results are doubtful; see the notes after them.", "values": {"conductivity_W_per_m_K": null}, "structure": {"cell": {"a": 5.457, "c": 8.084}, "sites": [["Ba", "1a", 0, 0, 0], ["Sr", "1b", 0, 0, 0.5], ["Fe", "4h", "1/3", "2/3", 0.2283], ["O", "2c", "1/3", "2/3", 0], ["O", "6k", 0.3389, 0, 0.2902]], "relaxed_in": "r²SCAN+U (U = 2.5 eV on Fe)", "starting_structure": "a measured one from the Crystallography Open Database"}, "ground_state": {"method": "r²SCAN+U", "program": "dft", "energy_above_hull_meV_per_atom": 0, "magnetic_order": "antiferromagnetic"}, "notes_on_the_results": {"notes": ["The conductivity isn't settled, since at 600 K the calculated widths of its phonons are on average 12.1% of their frequencies, and we trust this perturbation theory only up to 8%. Without four-phonon scattering, whose calculated rates are unsure once they are so high, the mean width would be 6.8%. The fitted force constants give no imaginary phonon.", "The solution itself came to 0.99 W/(m K), as a mean over directions. That and the figures below may be far off, and count as no values. In our tests, crystals that were too anharmonic mostly came out at 0.4 to 0.9 times their measured conductivities, but CuI at 4 times. The force constants were fitted to the forces in 86 randomly displaced supercells, with Born charges found by perturbation theory with PBEsol+U, on the crystal as relaxed in that, with a U of 3.5 eV on Fe.", "By direction, the solution came to 1.02 W/(m K) in the plane of a and b, and 0.92 along c.", "The heat capacity is 2.60 MJ/(m³ K). In displacements as large as classical thermal motion's, the cubic forces are 27% of the harmonic ones. The strongest bonds set that figure, which says little of a loosely held atom. Over all the modes, most of which carry little heat, the phonons' widths are on average 12.1% of their frequencies, and would be 6.8% without four-phonon scattering. Four-phonon collisions make 35% of the scattering of those that carry the heat.", "Half of the heat is carried by phonons below 77 cm⁻¹, and nine tenths below 509, in a spectrum that reaches 829 and whose widest gap runs from 348 to 482. Half is carried by free paths of over 1.1 nm, in modes that hold 2.0% of the heat capacity. Half is carried by phonons that are faster than 2.1 km/s, and half by those that live longer than 0.50 ps. These medians follow whichever modes still carry the heat, so more scattering can raise them.", "By frequency, in steps of 100 cm⁻¹ from zero, the shares of the heat are 55, 19, 14, 0, 1, 4 and 6%, with 1% above 700. By branch, counted from the lowest at each wavevector, the first 6 carry 13, 27, 7, 3, 2 and 2%, and the other 36 together 46%.", "These are the 8 modes with the largest shares of the heat on this mesh of 567 wavevectors, each with its number of equivalent wavevectors, its frequency, speed and lifetime, and their joint share: branch 2 at q = (1/9, 0, 1/7), ×12, 27 cm⁻¹, 2.6 km/s, 7.1 ps, 6.8%; branch 2 at q = (1/9, 0, 0), ×6, 23 cm⁻¹, 2.9 km/s, 8.3 ps, 6.2%; branch 1 at q = (1/9, 0, 1/7), ×12, 25 cm⁻¹, 2.4 km/s, 4.7 ps, 4.1%; branch 3 at q = (1/9, 0, 0), ×6, 43 cm⁻¹, 5.0 km/s, 1.8 ps, 4.0%; branch 1 at q = (1/9, 0, 0), ×6, 19 cm⁻¹, 2.5 km/s, 6.2 ps, 3.4%; branch 2 at q = (1/9, 0, 2/7), ×12, 39 cm⁻¹, 2.4 km/s, 3.4 ps, 2.3%; branch 1 at q = (0, 0, 1/7), ×2, 17 cm⁻¹, 2.8 km/s, 13 ps, 2.2%; branch 2 at q = (0, 0, 1/7), ×2, 17 cm⁻¹, 2.8 km/s, 13 ps, 2.2%. The modes nearest Γ also stand for the longer waves that the mesh misses, so their shares, and those of the lowest frequencies, depend on the mesh. The four-phonon rates are sampled at random, so the lifetime and share of a mode that is scattered mostly that way can be far off.", "It would be 40% higher without four-phonon scattering, the same with one isotope of each element, and the same by relaxation times, which treat every collision as resisting the flow. Tunnelling between modes gives 54% of it, or 0.53 W/(m K), which is left out of the shares of the heat above. Our own correction for the longest sound waves, which phono3py's mesh samples poorly, gives 6% of the conductivity. In grains of 100 nm, whose walls scatter every phonon, it is 0.95 W/(m K), or 96% as much. Of the heat in those grains, tunnelling aside, half is carried below 91 cm⁻¹ and nine tenths below 516, and the lowest three branches carry 44%. With the bulk crystal's tunnelling, the conductivity within such a grain is 0.99 W/(m K) along a, 0.99 along b and 0.89 along c. Tunnelling isn't calculated again for the mean values without four-phonon scattering, with one isotope of each element and in grains, but is held at 0.53 W/(m K).", "By the fitted force constants, the lowest optical mode at Γ is 54 cm⁻¹, moving the atoms mostly perpendicular to c, with 65% of its kinetic energy on Ba and 23% on O (21% on O1); and the lowest mode of the waves that double the cell, at A, is 40 cm⁻¹, moving the atoms mostly perpendicular to c, with 78% of its kinetic energy on Ba and 15% on Fe. Under 40 cm⁻¹ the fit can be off by tens of cm⁻¹, and can hide a weak instability.", "At 600 K its phonons are strongly damped. Heat then also shifts their frequencies, which is left out, and can change the value by a third or more.", "A separate calculation of its harmonic spectrum, by frozen waves, found no imaginary mode at its own wavevectors.", "The remaining notes are on the crystal's structure and ground state.", "Learned potentials relaxed some other structures of this formula and put them higher, and DFT didn't calculate them, so one may still be lower."]}, "run_times": {"this_property": ["Drawing of randomly displaced supercells: 2 s on 4 vCPUs (AMD EPYC).", "r²SCAN+U single point, 90 runs (spin-polarised): from 9 s (42 atoms, 6 k-points) to 60 s (70 atoms, 4 k-points) on 16 vCPUs, summing to 33 min.", "PBEsol+U single point (14 atoms, 48 k-points, spin-polarised): 11 s on 4 vCPUs (AMD EPYC).", "PBEsol+U single point (14 atoms, 245 k-points, spin-polarised): 9 s on 16 vCPUs (AMD EPYC).", "PBEsol+U relaxation (14 atoms, 48 k-points, spin-polarised, 6 steps): 22 s on 4 vCPUs (AMD EPYC).", "PBEsol+U single point with band energies, 2 runs (14 atoms, 245 k-points, spin-polarised): 14 s (bands at 41 k-points) and 15 s (bands at 74 k-points) on 16 vCPUs (AMD EPYC).", "PBEsol+U DFPT permittivity and Born charges with their ground state (14 atoms, 81 k-points, spin-polarised): 1.7 min on 16 vCPUs (AMD EPYC).", "phono3py and FourPhonon, phonon Boltzmann transport with three-phonon scattering and randomly sampled four-phonon processes, after a fit of force constants to given forces (14 atoms, 567 three-phonon q-points): 2.9 min on 16 vCPUs (AMD EPYC).", "Together these used 10 vCPU-hours."]}}